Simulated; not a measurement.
{"formula": "Ba2ZrSnO6", "space_group": "Fm-3m", "property": "lattice thermal conductivity", "of": {"temperature_K": 600}, "method": {"name": "the phonons' Boltzmann equation with three-phonon, four-phonon and isotope scattering, and wave-like tunnelling between branches, on forces from r²SCAN", "program": "The DFT code, phono3py 4.13 and FourPhonon 1.3, with our own scripts for the force constants", "known_error": "In our test of r²SCAN near 300 K on 7 crystals with such strongly damped phonons, it was typically a factor of 1.4 from the measured value, and mostly too low."}, "notes": ["The crystal is taken as perfectly ordered, and any mixing of its elements on one kind of site, as in a solid solution, would usually lower the conductivity, and greatly if their masses differ widely.", "The conductivity is a mean over directions, for the perfect lattice as it is at 0 K, whether or not that survives to this temperature.", "The force constants were fitted to the forces in 52 randomly displaced supercells, with Born charges found by perturbation theory with r²SCAN.", "The strongest bonds set the cubic forces' share, which says little of a loosely held atom.", "The carriers' medians are weighted by the heat that each mode carries, and that of the free path needn't be the product of the other two. These medians follow whichever modes still carry the heat, so more scattering can raise them.", "Branches are counted from the lowest at each wavevector.", "The phonons' mesh has 729 wavevectors, and a listed mode's share of the heat is that of all its equivalent wavevectors together. The modes nearest Γ also stand for the longer waves that the mesh misses, so their shares, and those of the lowest frequencies, depend on the mesh. The four-phonon rates are sampled at random, so the lifetime and share of a mode that is scattered mostly that way can be far off.", "Tunnelling between branches is in the conductivity, and is left out of the shares of the heat and of the medians.", "Wavevectors q are in the reciprocal axes of the conventional cell.", "The values leave out spin–orbit coupling.", "The remaining notes are on the crystal's structure and ground state.", "The gap in r²SCAN is typically 20 to 30% too narrow, by our tests."], "caution": "Some of these results are doubtful; see the notes after them.", "values": {"conductivity_W_per_m_K": 4.1, "isotopically_pure_conductivity_W_per_m_K": 4.2, "conductivity_in_100_nm_grains_W_per_m_K": 3.4, "frequency_below_which_heat_is_carried_in_100_nm_grains_cm-1": {"50%": 141, "90%": 315}, "percent_of_heat_by_the_lowest_three_branches_in_100_nm_grains": 40, "lattice_thermal_diffusivity_mm2_per_s": 1.5, "isochoric_heat_capacity_MJ_per_m3_K": 2.71, "heat_carriers": {"median_free_path_nm": 5.3, "median_speed_km_per_s": 3.3, "median_lifetime_ps": 2.4, "percent_of_heat_capacity_that_carries_half_the_heat": 2.4}, "frequency_below_which_heat_is_carried_cm-1": {"50%": 92, "90%": 302}, "percent_of_heat_by_frequency_cm-1": {"0 to 50": 27, "50 to 100": 24, "100 to 150": 11, "150 to 200": 14, "200 to 250": 6, "250 to 300": 6, "300 to 350": 7, "over 350": 3}, "percent_of_heat_by_branch": {"1": 14, "2": 15, "3": 23, "4": 1, "5": 1, "6": 2, "7 to 30": 46}, "modes_that_carry_the_most_heat": [{"branch": 3, "at": "q = (1/9, 1/9, 1/9)", "equivalent_wavevectors": 8, "frequency_cm-1": 50, "speed_km_per_s": 6.2, "lifetime_ps": 18, "percent_of_heat": 10.6}, {"branch": 1, "at": "q = (1/9, 1/9, 1/9)", "equivalent_wavevectors": 8, "frequency_cm-1": 29, "speed_km_per_s": 3.6, "lifetime_ps": 20, "percent_of_heat": 4.0}, {"branch": 2, "at": "q = (1/9, 1/9, 1/9)", "equivalent_wavevectors": 8, "frequency_cm-1": 29, "speed_km_per_s": 3.6, "lifetime_ps": 20, "percent_of_heat": 4.0}, {"branch": 3, "at": "q = (1/3, 1/9, 1/9)", "equivalent_wavevectors": 24, "frequency_cm-1": 88, "speed_km_per_s": 4.5, "lifetime_ps": 5.3, "percent_of_heat": 3.5}, {"branch": 3, "at": "q = (2/9, 0, 0)", "equivalent_wavevectors": 6, "frequency_cm-1": 57, "speed_km_per_s": 5.8, "lifetime_ps": 9.4, "percent_of_heat": 3.5}, {"branch": 3, "at": "q = (2/9, 2/9, 0)", "equivalent_wavevectors": 12, "frequency_cm-1": 77, "speed_km_per_s": 5.1, "lifetime_ps": 6.6, "percent_of_heat": 3.2}, {"branch": 2, "at": "q = (2/9, 0, 0)", "equivalent_wavevectors": 6, "frequency_cm-1": 33, "speed_km_per_s": 3.5, "lifetime_ps": 20, "percent_of_heat": 2.7}, {"branch": 1, "at": "q = (2/9, 0, 0)", "equivalent_wavevectors": 6, "frequency_cm-1": 33, "speed_km_per_s": 3.5, "lifetime_ps": 20, "percent_of_heat": 2.7}], "heat_capacity_weighted_anharmonic_linewidth_percent_of_frequency": 4.3, "cubic_forces_at_classical_thermal_displacements_percent_of_harmonic": 20, "four_phonon_percent_of_heat_carrying_phonons_scattering": 20, "tunnelling_percent_of_conductivity": 12}, "structure": {"cell": {"a": 8.332}, "sites": [["Ba", "8c", 0.25, 0.25, 0.25], ["Zr", "4a", 0, 0, 0], ["Sn", "4b", 0.5, 0.5, 0.5], ["O", "24e", 0.2514, 0, 0]], "relaxed_in": "r²SCAN", "starting_structure": "a calculated one from the Materials Project"}, "ground_state": {"method": "r²SCAN", "program": "dft", "energy_above_hull_meV_per_atom": 0, "magnetic_order": "none"}, "notes_on_the_results": {"notes": ["The conductivity would be 26% higher without four-phonon scattering, and 1% lower in the relaxation-time approximation.", "Our own correction for the longest sound waves, which phono3py's mesh samples poorly, gives 11% of the conductivity.", "The grains' walls are taken to scatter every phonon. The conductivity in grains includes 0.50 W/(m K) of tunnelling, which was calculated again with the walls' scattering added to the modes' widths.", "Tunnelling isn't calculated again for the mean values without four-phonon scattering and with one isotope of each element, but is held at 0.50 W/(m K).", "By the fitted force constants, the lowest optical mode at Γ is 85 cm⁻¹, with 100% of its kinetic energy on O; and the lowest mode of the waves that double the cell, at L, is 88 cm⁻¹, moving the atoms mostly across the wavevector, with 90% of its kinetic energy on Ba. A mode can be low because its atoms are heavy, so these shares needn't show which atom is held most loosely.", "At 600 K its phonons are strongly damped. Heat then also shifts their frequencies, which is left out, and can change the value by a third or more.", "A separate calculation of its harmonic spectrum, by frozen waves, found no imaginary mode at its own wavevectors."]}, "run_times": {"this_property": ["Drawing of randomly displaced supercells: 1 s on 4 vCPUs (AMD EPYC).", "r²SCAN single point, 32 runs: from 15 s (30 atoms, 9 k-points) to 27 s (40 atoms, 12 k-points) on 4 vCPUs (AMD EPYC), summing to 11 min.", "r²SCAN single point, 24 runs (50 atoms): from 8 s (9 k-points) to 12 s (12 k-points) on 16 vCPUs (AMD EPYC), summing to 3.8 min.", "r²SCAN DFPT permittivity and Born charges with their ground state (10 atoms, 4×4×4 k-mesh, further k-points of its own for the field's response): 12 s on 4 vCPUs (AMD EPYC).", "phono3py and FourPhonon, phonon Boltzmann transport with three-phonon scattering and randomly sampled four-phonon processes, after a fit of force constants to given forces (10 atoms, 729 three-phonon q-points): 49 s on 16 vCPUs (AMD EPYC).", "Together these used 2.0 vCPU-hours."]}}